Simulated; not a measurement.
{"formula": "RaGd2Si3O10", "space_group": "P2_1/m", "property": "electric field gradients and quadrupole couplings", "method": {"name": "r²SCAN", "program": "dft", "known_error": "In our tests on 74 crystals, none a known magnet or with a U, 83 quadrupole couplings lay typically 10% from the measured ones, but small ones can be far off, and in four salts with nearly degenerate d orbitals Fe's Mössbauer splittings were mostly 1.6 to 3 times too large."}, "notes": ["The gradients are for atoms at rest. Vzz is the tensor's principal value of largest size. A coupling is the size of eQVzz/h, for the isotope's tabulated quadrupole moment Q (Stone, IAEA, INDC(NDS)-0833, 2021). A site's number counts its element's sites in the structure's order.", "Spin–orbit coupling is left out, which can move the gradients at and beside Gd. In our tests it moved some heavy elements' by next to nothing, and Bi's in Bi₂Se₃ by over half.", "The gradient at Gd is less sure than the known error says: in our tests on three metals, Gd's was 0.4 to 1.6 times the measured one.", "We haven't compared a gradient at Ra with measurement, so the known error doesn't cover it.", "The gradients are those of the magnetic state, whose order, uneven filling of the orbitals or slight distortion can give a site a gradient or an asymmetry that the structure's symmetry forbids. Where it makes a site's atoms differ, the largest is given. An NQR line leaves out the hyperfine field of that order, which would split it.", "The remaining notes are on the crystal's structure and ground state.", "Nearly all the compounds of Ra from which the hull is built are copies of like elements' compounds, so a missing competing phase is likelier than usual.", "The gap in r²SCAN is typically 20 to 30% too narrow, by our tests.", "With spin–orbit coupling a gap in r²SCAN is usually too narrow, so it needn't be nearer the real one than the gap without.", "r²SCAN can choose the wrong magnetic order, or give one to a crystal that really has none."], "caution": "Some of these results are doubtful; see the notes after them.", "values": {"sites": {"Ra": {"Vzz_1e21_V_per_m2": 18.7, "asymmetry": 0.45}, "Gd": {"Vzz_1e21_V_per_m2": 8.56, "asymmetry": 0.82, "isotope": "155Gd", "quadrupole_coupling_size_MHz": 263, "highest_NQR_line_MHz": 146}, "Si1": {"Vzz_1e21_V_per_m2": 1.81, "asymmetry": 0.86}, "Si2": {"Vzz_1e21_V_per_m2": 3.27, "asymmetry": 0.62}, "O1": {"Vzz_1e21_V_per_m2": 4.45, "asymmetry": 0.1, "Vzz_axis": "towards a neighbouring Si", "isotope": "17O", "quadrupole_coupling_size_MHz": 2.75, "highest_NQR_line_MHz": 0.824}, "O2": {"Vzz_1e21_V_per_m2": 4.87, "asymmetry": 0.09, "Vzz_axis": "towards a neighbouring Si", "isotope": "17O", "quadrupole_coupling_size_MHz": 3.02, "highest_NQR_line_MHz": 0.904}, "O3": {"Vzz_1e21_V_per_m2": 4.33, "asymmetry": 0.04, "Vzz_axis": "towards a neighbouring Si", "isotope": "17O", "quadrupole_coupling_size_MHz": 2.68, "highest_NQR_line_MHz": 0.803}, "O4": {"Vzz_1e21_V_per_m2": 4.22, "asymmetry": 0.18, "Vzz_axis": "towards a neighbouring Si", "isotope": "17O", "quadrupole_coupling_size_MHz": 2.61, "highest_NQR_line_MHz": 0.779}, "O5": {"Vzz_1e21_V_per_m2": 4.47, "asymmetry": 0.35, "Vzz_axis": "towards a neighbouring Si", "isotope": "17O", "quadrupole_coupling_size_MHz": 2.76, "highest_NQR_line_MHz": 0.81}, "O6": {"Vzz_1e21_V_per_m2": 7.88, "asymmetry": 0.38, "Vzz_axis": "at 21° to its shortest bond (to Si)", "isotope": "17O", "quadrupole_coupling_size_MHz": 4.88, "highest_NQR_line_MHz": 1.42}}}, "structure": {"cell": {"a": 5.442, "b": 12.425, "c": 6.972, "beta": 106.86}, "sites": [["Ra", "2e", 0.2385, 0.25, 0.4704], ["Gd", "4f", 0.1538, 0.5984, 0.1875], ["Si", "2e", 0.4199, 0.25, 0.0033], ["Si", "4f", 0.3076, 0.5643, 0.7207], ["O", "2e", 0.1277, 0.25, 0.8583], ["O", "2e", 0.6283, 0.25, 0.8795], ["O", "4f", 0.0977, 0.5552, 0.8479], ["O", "4f", 0.1781, 0.6244, 0.5103], ["O", "4f", 0.4327, 0.0506, 0.6998], ["O", "4f", 0.4532, 0.1441, 0.1497]], "relaxed_in": "r²SCAN", "starting_structure": "a guess, made by putting other elements into another crystal's structure, with its cell estimated from like compounds, by learned potentials and a fit to DFT's volumes"}, "ground_state": {"method": "r²SCAN", "program": "dft", "energy_above_hull_meV_per_atom": 0, "magnetic_order": "antiferromagnetic"}, "notes_on_the_results": {"notes": ["By Löwdin's projections, O2's p orbital along the axis of Vzz holds 1.63 electrons, and the two across it 1.74 each on average; O5's p orbital along the axis of Vzz holds 1.62 electrons, and the two across it 1.75 each on average; O6's p orbital along the axis of Vzz holds 1.59 electrons, and the two across it 1.80 each on average. These counts move charge from anions to cations, so they compare only between sites with like neighbours, and to about 0.03 electron. In our tests such counts followed large changes of a gradient, but not always those of about 10%.", "Where the asymmetry is near 1, Vzz's sign and axis say little."]}, "run_times": {"this_property": ["r²SCAN single point with electric field gradients (32 atoms, 80 k-points, spin-polarised): 2.1 min on 16 vCPUs (Intel Xeon).", "r²SCAN single point (32 atoms, 80 k-points, spin-polarised): 2.6 min on 16 vCPUs (Intel Xeon).", "Together these used 75 vCPU-minutes."]}}